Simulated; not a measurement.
{"formula": "CoFeSb4O12", "space_group": "Cmmm", "property": "band gap", "method": {"name": "HSE06, without phonons or spin–orbit coupling, but for the values that name the coupling", "program": "dft", "known_error": "In our tests on 44 magnetic insulators of 3d metals, HSE06 missed the measured gap, mostly an edge of absorption, by 0.7 eV on average, and was usually too wide."}, "notes": ["Those differ slightly, which adds to the error of any difference between the runs, and can by itself fail a check.", "HSE06 can hold up moments and open a false gap in a compound that is really a metal, as many with one d electron or a mixed valence are.", "That is with the moments along c, and is only an estimate, since a magnet's band edges may be other states in the two methods.", "The remaining notes are on the crystal's structure and ground state.", "r²SCAN+U can choose the wrong magnetic order, or give one to a crystal that really has none."], "caution": "The crystal's structure or ground state is in some doubt; see the notes after the results.", "values": {"band_gap_eV": 0.48, "gap_type": null, "least_direct_gap_eV": null, "band_gap_with_spin_orbit_eV": 0.49, "sizes_of_the_largest_moments_within_atomic_spheres_μB": {"Fe": 3.47, "Co": 2.63}}, "structure": {"cell": {"a": 6.613, "b": 6.622, "c": 9.358}, "sites": [["Co", "2a", 0, 0, 0], ["Fe", "2c", 0.5, 0, 0.5], ["Sb", "4k", 0, 0, 0.3315], ["Sb", "4l", 0, 0.5, 0.167], ["O", "4g", 0.3104, 0, 0], ["O", "4j", 0, 0.188, 0.5], ["O", "8n", 0, 0.1992, 0.1731], ["O", "8o", 0.3003, 0, 0.3251]], "relaxed_in": "r²SCAN+U (U = 2.3 eV on Co and 2.5 eV on Fe)", "starting_structure": "a guess, made by putting other elements into another crystal's structure, and relaxing or resizing it with learned potentials"}, "ground_state": {"method": "r²SCAN+U", "program": "dft", "energy_above_hull_meV_per_atom": 0, "band_gap_eV": 0.12, "band_gap_with_spin_orbit_eV": 0.13, "magnetic_order": "antiferromagnetic"}, "notes_on_the_results": {"notes": ["Whether the gap is direct is left open, since the calculated cell, of 36 atoms, is nearly 6 copies of a smaller one, whose bands it folds together.", "The gap with spin–orbit coupling is HSE06's, plus the 0.01 eV that the coupling adds to the gap in r²SCAN+U on this structure.", "The coupling changes the ground state's gap by at most a third, and on average narrows its direct gaps by under a third of the least one, so the bands are taken not to be inverted by it.", "The remaining notes are on the crystal's structure and ground state.", "The ground state's band edges weren't searched for again with spin–orbit coupling, so its gap with that may be too wide."]}, "run_times": {"this_property": ["HSE06 single point with band energies, 2 runs (36 atoms, 20 k-points, spin-polarised): 2.2 min (bands at 6 k-points) and 3.4 min (bands at 5 k-points) on 16 vCPUs (AMD EPYC).", "PBEsol+U single point, 2 runs (36 atoms, 6 k-points, spin-polarised): 18 to 20 s each on 4 vCPUs (AMD EPYC).", "PBEsol+U search for the lowest filling of the orbitals (36 atoms, 6 k-points, spin-polarised, light settings): 57 s on 4 vCPUs (AMD EPYC).", "HSE06 single point with band energies (36 atoms, 20 k-points, bands at 6 k-points, spin-polarised): 8.0 min on 16 vCPUs (AMD EPYC).", "Together these used 3.7 vCPU-hours."]}}